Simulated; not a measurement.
{"formula": "Fe3GaB", "space_group": "C2/m", "property": "orbital make-up of the electronic states", "method": {"name": "r²SCAN, with Löwdin's projections of the states", "program": "our DFT code", "known_error": "In our tests on 61 crystals, our DFT code and VASP agreed within 0.05 eV on a centre and 1 point on a share nine times in ten, but another choice of orbitals often changes a share by 10 to 60% of itself, and typically moves a centre by 0.1 eV, or by 0.3 for an early metal's d and 0.7 for a metal's p."}, "notes": ["Our DFT code projects the states on free atoms' orbitals, made orthogonal by Löwdin's method, and our own script averages over energy, so counts and shares are approximate.", "A shell's centre is the mean energy of the middle 80% of its filled states, over all its element's atoms, and its marks are the means around their 10% and 90% points. Its count includes its share of the bonds, so a formally empty shell has one too.", "Energies are from the Fermi level, and states are counted down to −12 eV, or −17 for Ga 4s, Ga 4p and B 2p. A shell may have gaps between its marks, so its centre is a mean and needn't be a level. Weight in a distant band can pull a mark far out, and the centre too.", "Densities of states are of both spins, and are converged to about 5%, except beside narrow peaks and in dips. Those at the Fermi level are averaged over about 0.1 eV, so beside a steep edge they take in its tail.", "The rest of the states lies in shells that aren't named, such as most elements' outer s, or in no orbital, as between the atoms. Most metals' empty p shells aren't projected on, so their neighbours' counts and shares take in part of that weight.", "The remaining notes are on the crystal's structure and ground state.", "r²SCAN puts the magnetic metals Cr, Fe and Co too low in energy beside many of their compounds, so one that has been made can seem unstable, most of all where that element is among its competing phases.", "r²SCAN can give a metal moments that are too large, or that the real one lacks, and can choose the wrong order."], "structure": {"cell": {"a": 9.561, "b": 2.896, "c": 7.969, "beta": 91.63}, "sites": [["Fe", "4i", 0.0527, 0, 0.3626], ["Fe", "4i", 0.2343, 0, 0.6362], ["Fe", "4i", 0.4338, 0, 0.1601], ["Ga", "4i", 0.1591, 0, 0.0891], ["B", "4i", 0.4117, 0, 0.4471]], "relaxed_in": "r²SCAN", "starting_structure": "a calculated one from the Alexandria database"}, "values": {"filled_shells": {"Fe 3d": {"electrons_per_atom": 6.7, "centre_eV": -2.93, "lower_mark_eV": -5.2, "upper_mark_eV": -1.0}, "Ga 4s": {"electrons_per_atom": 1.2, "centre_eV": -7.13, "lower_mark_eV": -10.4, "upper_mark_eV": -2.4}, "Ga 4p": {"electrons_per_atom": 2.5, "centre_eV": -4.13, "lower_mark_eV": -8.5, "upper_mark_eV": -1.0}, "B 2p": {"electrons_per_atom": 2.8, "centre_eV": -5.03, "lower_mark_eV": -8.5, "upper_mark_eV": -1.7}}, "states_at_the_fermi_level_per_eV_per_atom": 0.37, "mean_states_per_eV_per_atom_in_ranges_from_the_fermi_level": {"−1.5 to 0 eV": 0.58, "−0.3 to 0 eV": 0.37, "0 to 0.3 eV": 0.46, "0 to 1.5 eV": 0.66}, "shares_at_the_fermi_level_percent": {"Fe 3d": 74, "Ga 4p": 8, "B 2p": 7, "Ga 4s": 2, "the rest": 9}, "states_at_the_fermi_level_per_eV_per_atom_of_its_element": {"Fe 3d": 0.46, "Ga 4s": 0.034, "Ga 4p": 0.15, "B 2p": 0.14}}, "ground_state": {"method": "r²SCAN", "program": "our DFT code", "energy_above_hull_meV_per_atom": 84, "magnetic_order": "antiferromagnetic"}, "notes_on_the_results": {"notes": ["Within 1.5 eV of the Fermi level the density of states, per eV and atom and averaged over about 0.1 eV, is highest (1.07) at the upper end of that range. Within 1.5 eV of the Fermi level it is lowest (0.33) at −0.10 eV."]}, "run_times": {"this_property": ["Our DFT code, r²SCAN single point with density of states (20 atoms, 507 k-points, 2,880-point k-mesh for the density of states, spin-polarised): 3.2 min on 16 vCPUs (AMD EPYC)."]}}